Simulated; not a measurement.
{"step": "N–H + H′₂ → N–H′ + HH′", "site": "a dangling bond on N, backed by three Ga", "place": "1.0 Å into the Al₀.₂₅Ga₀.₇₅N from interface 2, the N face, (000-1), of Al₀.₂₅Ga₀.₇₅N under Al₂O₃", "stack": "Al₂O₃ on Al₀.₂₅Ga₀.₇₅N(0001)", "series": ["the step X–H + H′₂ → X–H′ + HH′ (X is the site's own atom), at the dangling bonds in a stack of Al₂O₃ on Al₀.₂₅Ga₀.₇₅N(0001)", "X–H + H′₂ → X–H′ + HH′ (X is the site's own atom), at the dangling bond that H166 leaves in a stack of Al₂O₃ on Al₀.₂₅Ga₀.₇₅N(0001), and in stacks of the same bonding, by the channel's share of Al"], "model": "The clean cell has 285 atoms and is 11.5 × 11.5 Å in the plane. It repeats 13 Å of Al₀.₂₅Ga₀.₇₅N and 11 Å of amorphous Al₂O₃, with no vacuum. The cell is a periodic stack of 13 Å of Al₀.₂₅Ga₀.₇₅N(0001), at GaN's r²SCAN lattice in the plane, and 11 Å of amorphous Al₂O₃, of about 3.2 g/cm³. The alloy's Al atoms lie at random, while its band edges are those of an ordered crystal. The channel's two faces have 12 N–Al, 10 Ga–O, 4 Al–O, 3 N–H and 1 Ga–H bonds. The film has just enough oxygen to close every shell. The learned potentials NEP89 and PET-MAD melted the film and cooled it over about 110 ps, with restraints that kept the faces' chosen bonds, the layers and a small dipole, and hindered its crystallising. It was chosen from several such quenches for a clean gap and a weak field in the channel, in r²SCAN, as Al₂O₃ on GaN(0001), whose elements were then changed. r²SCAN made and undid 24 defects in it, to let it settle, and relaxed its atoms and its period. A real interface has many local structures, and this is only one model. The disorder of so small a cell leaves a built-in field of about 0.6 V/nm in the film, in HSE06, which shifts its levels with depth. The Al₂O₃ has partly ordered, following the crystal, with its O in five planes, so it is no true glass, though its band edges are taken as the glass's.", "method": "Plane-wave PAW DFT in our DFT code, with waves that fade out about a cutoff of 510 eV and end at 561, the one k-point (¼, ¼, ¼) and 0.01 eV of Gaussian smearing. A model of springs sketched routes for this step, with its possible partners and the sides from which they meet. PET-MAD and another learned potential followed those, and proposed 2 routes. The meta-GGA r²SCAN took a single point at each one's top, and relaxed the ends of each, with all atoms free in a fixed lattice. It ran a climbing-image nudged elastic band of five inner images on 1 of them. The screened hybrid HSE06 then relaxed that route's ends and band again. The values in the double range-separated hybrid HISS are single points on HSE06's structures. The values in r²SCAN+rVV10 and the GGA RPBE are single points on r²SCAN's structures. The periodic images of each stage's fitted dipole are removed by this study's own model of layered dielectrics. Every functional's start, top and end were solved with a search for lower electronic states. This is one step at one site of one model, and another mechanism can be lower. The energies have no vibrations, tunnelling or temperature.", "known_errors": "Against 10 measured activation energies of H₂'s reaction with dangling bonds and of the H's loss, with zero-point terms, HSE06 was 0.35 eV off on average (16% of their size). That missed our marks, but beat predicting no change between like cases. The others' mean misses were: HISS 0.36 eV (17%), r²SCAN 0.39 eV (18%). At the Si and Ge of a channel, its barriers counted from H₂ in the gas were on average 0.33 eV too low (21%), and its energies to free an H atom 0.48 eV too high (18%). Some of the measured barriers count from H₂ dissolved in the oxide, which could move that first error by 0.1 eV (6%) either way. Those are all in Si, SiGe, SiC or SiO₂, and no other material's, passivant's or step's energy was checked. In 162 cases drawn at random, a wider search from another seed found a top over 0.1 eV lower in r²SCAN for 11, by up to 1.05 eV (65% of its barrier). In 124 cases, VASP's r²SCAN barrier on the same structures differed by 0.01 eV on average (0.9%).", "notes": ["In HSE06 the path passes a well of at least 0.22 eV, so it is more than one step, and only one of its tops was climbed."], "conventions": "The reaction energy is the end's less the start's. Each is this route's own local minimum, with the reactants or the products side by side, and their lowest form can lie well under it. Atoms keep their numbers in the clean stack, but for added ones and the site's own H, which follow those, and z runs across the layers. Each near atom is given in one periodic image, so a bond may cross the cell's edge. An IAO charge is an atom's charge in our DFT code's intrinsic atomic orbitals.", "bonds_in_HSE06": {"broken": ["N1–H286", "H287–H288"], "formed": ["N1–H287", "H286–H288"]}, "barrier_eV": {"HSE06": 1.98, "HISS": 2.13, "r²SCAN": 1.92, "r²SCAN+rVV10": 1.91, "RPBE": 1.87}, "reverse_barrier_eV": {"HSE06": 1.98, "HISS": 2.13, "r²SCAN": 1.92, "r²SCAN+rVV10": 1.91, "RPBE": 1.87}, "reaction_energy_eV": {"HSE06": 0.0, "HISS": 0.0, "r²SCAN": 0.0, "r²SCAN+rVV10": 0.0, "RPBE": 0.0}, "eV over the neutral passivated site alone and H₂ in the gas": {"start": {"HSE06": 0.92, "HISS": 0.83, "r²SCAN": 0.88, "r²SCAN+rVV10": 0.76, "RPBE": 1.37}, "top": {"HSE06": 2.9, "HISS": 2.96, "r²SCAN": 2.8, "r²SCAN+rVV10": 2.67, "RPBE": 3.23}, "end": {"HSE06": 0.92, "HISS": 0.83, "r²SCAN": 0.88, "r²SCAN+rVV10": 0.76, "RPBE": 1.37}}, "agreement_of_the_functionals": {"spread_of_the_barrier": "0.26 eV, or 13% of HSE06's barrier", "all_give_the_reaction_energy_one_sign": true}, "paths": {"HSE06": {"distance_along_it_angstrom": [0.0, 1.38, 2.9, 3.97, 5.56, 6.84, 7.89], "uncorrected_energy_eV": [0.0, 1.99, 1.77, 1.77, 1.99, 0.01, 0.0], "lengths_angstrom": {"N1–H286": [1.02, 1.55, 1.96, 2.72, 2.35, 2.6, 2.63], "N1–H287": [2.61, 2.38, 2.71, 1.97, 1.5, 1.02, 1.02], "H286–H288": [1.64, 1.89, 2.8, 2.55, 1.24, 0.74, 0.74], "H287–H288": [0.74, 1.27, 2.52, 2.82, 1.91, 1.63, 1.64]}}, "r²SCAN": {"distance_along_it_angstrom": [0.0, 1.41, 2.89, 3.96, 5.58, 6.82, 7.87], "uncorrected_energy_eV": [0.0, 1.93, 1.77, 1.78, 1.93, 0.01, 0.0], "lengths_angstrom": {"N1–H286": [1.02, 1.62, 1.96, 2.76, 2.37, 2.58, 2.63], "N1–H287": [2.61, 2.43, 2.71, 2.02, 1.52, 1.02, 1.02], "H286–H288": [1.65, 1.84, 2.8, 2.54, 1.22, 0.74, 0.74], "H287–H288": [0.74, 1.29, 2.55, 2.84, 1.86, 1.64, 1.64]}}}, "hydrogen's_vibrations_in_r²SCAN": {"moving_atoms_with_all_others_held": ["H286", "H287", "H288"], "harmonic_modes_per_cm": {"start": [341, 553, 682, 741, 798, 955, 1009, 3316, 4348], "top": [201, 508, 609, 888, 1054, 1179, 1218, 2624, 3226], "end": [342, 554, 683, 740, 798, 955, 1009, 3316, 4348]}, "note": "The top's unstable mode needs atoms that are held here, so it isn't among these, and the top's zero-point term keeps a mode too many.", "zero_point_energy_to_add_eV": {"barrier": {"H": -0.077, "D": -0.054}, "reverse_barrier": {"H": -0.077, "D": -0.054}, "reaction_energy": {"H": 0.0, "D": 0.0}}}, "rates": {"about": "Estimates as (kT/h) exp(−barrier/kT), with any zero-point term above, and with no entropy or tunnelling. They are for atoms that already lie as at that end, so the supply of a reactant isn't in them. A barrier under 0.15 eV has none, nor has a path with no top between its ends, or an end that is held or that lies over a dip. The isotope ratio is from the harmonic partition functions of the modes above. An error of 0.1 eV is a factor of 18 at 125 °C, and of 6 at 400 °C.", "forward at 125 °C": {"log10_per_second": {"HSE06": -11.2, "HISS": -13.1, "r²SCAN": -10.4, "r²SCAN+rVV10": -10.3, "RPBE": -9.8}, "spread_in_decades": 3.3, "rate_over_that_with_D_for_every_moving_H": 2.0}, "forward at 400 °C": {"log10_per_second": {"HSE06": -1.1, "HISS": -2.2, "r²SCAN": -0.7, "r²SCAN+rVV10": -0.6, "RPBE": -0.3}, "spread_in_decades": 1.9, "rate_over_that_with_D_for_every_moving_H": 1.5}, "reverse at 125 °C": {"log10_per_second": {"HSE06": -11.2, "HISS": -13.1, "r²SCAN": -10.4, "r²SCAN+rVV10": -10.3, "RPBE": -9.8}, "spread_in_decades": 3.3, "rate_over_that_with_D_for_every_moving_H": 2.0}, "reverse at 400 °C": {"log10_per_second": {"HSE06": -1.1, "HISS": -2.2, "r²SCAN": -0.7, "r²SCAN+rVV10": -0.6, "RPBE": -0.3}, "spread_in_decades": 1.9, "rate_over_that_with_D_for_every_moving_H": 1.5}}, "electrons_in_HSE06": {"gap of Al₀.₂₅Ga₀.₇₅N, eV": 3.71, "start": {"iao_charges": {"H286": 0.29, "H287": 0.01, "H288": 0.01, "N1": -0.82}}, "top": {"iao_charges": {"H286": -0.19, "H287": 0.16, "H288": 0.35, "N1": -0.89}, "localised orbitals over the valence edge of Al₀.₂₅Ga₀.₇₅N": [{"eV": 0.77, "spin": "both", "filling": 1.0, "largest_shares": {"N1": 0.4, "H286": 0.18, "H287": 0.07}}]}, "end": {"iao_charges": {"H286": 0.01, "H287": 0.29, "H288": 0.01, "N1": -0.82}}}, "ends_in_HSE06": {"start": [{"atom": "H286", "bonds_angstrom": {"N1": 1.016}}, {"atom": "H287", "bonds_angstrom": {"H288": 0.744}}, {"atom": "H288", "bonds_angstrom": {"H287": 0.744}}, {"atom": "N1", "bonds_angstrom": {"H286": 1.016, "Ga16": 1.95, "Ga17": 1.957, "Ga28": 1.966}, "bond_angles_degrees": [104.5, 104.5, 105.0, 112.3, 114.3, 114.9]}], "end": [{"atom": "H286", "bonds_angstrom": {"H288": 0.744}}, {"atom": "H287", "bonds_angstrom": {"N1": 1.016}}, {"atom": "H288", "bonds_angstrom": {"H286": 0.744}}, {"atom": "N1", "bonds_angstrom": {"H287": 1.016, "Ga16": 1.95, "Ga17": 1.957, "Ga28": 1.966}, "bond_angles_degrees": [104.5, 104.5, 105.0, 112.3, 114.3, 114.9]}]}, "near_atoms_in_HSE06_angstrom": {"start": {"H288": [0.72, -0.19, 0.69], "O277": [-0.42, 0.29, -1.07], "H286": [0.51, -0.61, 2.26], "H287": [1.07, -0.85, 0.74], "Al244": [-1.11, -1.4, -0.97], "Al192": [0.78, 1.6, -1.21], "O190": [1.07, 1.83, 0.67], "O210": [-1.69, -1.29, 0.75], "O193": [0.35, -2.35, -1.32], "Al248": [2.07, -1.94, -1.45], "O254": [2.21, -2.31, 0.45], "N1": [0.53, -0.6, 3.28], "Al223": [2.76, 1.74, 1.21], "Ga28": [-0.83, 0.73, 3.77], "O243": [3.91, 0.37, 0.89], "Al188": [3.73, -1.47, 1.01], "Al220": [1.46, -3.84, 1.1], "Ga17": [2.37, -0.1, 3.73], "Ga16": [0.1, -2.42, 3.82], "N43": [-0.79, 0.7, 5.72], "N32": [2.34, -0.11, 5.7], "N31": [0.09, -2.38, 5.76], "Ga46": [0.54, -0.58, 6.34]}, "top, those over 0.1 Å from the start": {"H288": [0.0, 0.0, 0.0], "O277": [-0.29, 0.24, -0.95], "H286": [0.69, -0.51, 0.9], "H287": [0.57, -0.52, 1.75], "Al244": [-1.18, -1.58, -1.02], "Al192": [0.86, 1.69, -1.23]}, "end, those over 0.1 Å from the start": {"H288": [1.07, -0.85, 0.74], "H286": [0.72, -0.19, 0.69], "H287": [0.51, -0.61, 2.26]}}, "run_times": ["r²SCAN relaxation in our DFT code (285 atoms): 55 s on 16 vCPUs (AMD EPYC).", "r²SCAN single point with a search for lower states in our DFT code, 4 runs (285 to 287 atoms): 111 to 279 s each on 16 vCPUs (AMD EPYC, Intel Xeon).", "sketches of the reaction's routes from a model of springs: 4 s on 2 vCPUs (AMD EPYC).", "searches for saddles and their ends with a learned potential, and not DFT (287 atoms): 38 s on one shared H100.", "r²SCAN single point in our DFT code, 2 runs (287 atoms): 48 to 68 s each on 16 vCPUs (Intel Xeon).", "r²SCAN relaxation of a reaction's end in our DFT code, 4 runs (287 atoms): 141 to 239 s each on 16 vCPUs (AMD EPYC, AMD EPYC 9755, Intel Xeon).", "search of the reaction's routes with the learned potential PET-MAD (287 atoms): 896 s on 16 vCPUs (Intel Xeon).", "r²SCAN elastic band in our DFT code (287 atoms): 2,473 s on 16 vCPUs (Intel Xeon).", "HSE06 relaxation in our DFT code (285 atoms): 322 s on 16 vCPUs (AMD EPYC).", "HSE06 single point with a search for lower states in our DFT code (285 atoms): 36 s on one H200.", "HSE06 relaxation of a reaction's end in our DFT code, 2 runs (287 atoms): 404 to 543 s each on 16 vCPUs (Intel Xeon).", "HSE06 elastic band in our DFT code (287 atoms): 3,921 s on 32 vCPUs (Intel Xeon).", "HSE06 single point with a search for lower states in our DFT code, 3 runs (287 atoms): 36 s each on one H100.", "HISS single point with a search for lower states in our DFT code, 3 runs (287 atoms): 51 to 52 s each on one H100.", "HISS single point with a search for lower states in our DFT code (285 atoms): 59 s on one H200.", "RPBE single point with a search for lower states in our DFT code, 4 runs (285 to 287 atoms): 128 to 228 s each on 16 vCPUs (AMD EPYC, AMD EPYC 9755, Intel Xeon, Intel Xeon 6975P-C).", "r²SCAN+rVV10 single point with a search for lower states in our DFT code, 4 runs (285 to 287 atoms): 195 to 315 s each on 16 vCPUs (AMD EPYC, Intel Xeon).", "r²SCAN displacements of hydrogen in our DFT code, 3 runs (287 atoms): 476 to 876 s each on 16 vCPUs (AMD EPYC, Intel Xeon, Intel Xeon 6975P-C)."]}